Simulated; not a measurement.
{"material": "amorphous SiO₂/largely crystalline HfO₂ with an oxide layer of 50% Ga and 50% Ta", "family": "dipole layers between amorphous silica and largely crystalline hafnia", "design": {"dopant": "Ta", "codopant": "Ga", "share": 50}, "added_cations_1e14_per_cm2": {"Ga": 3.63, "Ta": 3.63}, "method": "Learned potentials made this structure. NEP89 quenched the two films, and PET-MAD relaxed them, and then, with every mass set to 25 u, melted the middle of the stack at 5000 K, held it at 3200 K for 4.5 ps, cooled it to 1400 K in 9 ps and then to 100 K, and relaxed it. r²SCAN at 500 eV (PAW, Γ point, dipole correction) then relaxed it for up to 12 steps, towards 0.12 eV/Å. Atoms tagged 0 stayed where the potentials put them, and those tagged 2 moved as one body. The undoped stacks' and crystalline oxides' values were calculated beforehand in the DFT code, with the same PAW files. A threshold shift is the vacuum step of a blank, which is the same stack with a layer of HfO₂, less this stack's.", "check_against_measurements": "This method missed its check: for six elements, differences between mean shifts were 0.32 V off, where 0.25 was allowed and predicting no change gives 0.44. That supports a large change's direction, and not its size. The other quantities are unchecked. No measured shift was compared for Ga.", "limits": "There is no silicon channel, gate metal or fixed charge, and the layer was put at the interface by hand. The potentials have no explicit long-range electrostatics. PET-MAD's energies favour large dipoles more than r²SCAN's do, so it probably exaggerates differences between layers. The slab's free faces can set its gap. The melt's height is fixed by an assumed volume for each oxide, which the added thickness mostly repeats.", "note": "This is one small glass. Its step scatters from glass to glass by 0.6 to 1.2 V, depending on the layer, so only the mean of many is a prediction. A state's shares are as the DFT code divides it among the atoms, and another division would give other shares.", "zero_of_the_shifts": "The blank only adds HfO₂ to HfO₂, which should shift nothing, yet its vacuum step lies 0.26 ± 0.05 V from that of the stack with no layer, for an unknown cause. So the zero of these shifts is unsure by about that much, and those from the blank were mostly more negative than the measured ones.", "threshold_shift_of_all_cells_V": {"mean": 0.022, "standard_error": 0.058, "cells": 127, "mean_from_the_stack_with_no_layer": 0.29}, "r2SCAN": {"vacuum_step_hafnia_less_silica_eV": -1.875, "slab_gap_eV": 3.765, "highest_filled_state_shares": {"Si": 0.04, "O": 0.95, "Hf": 0.0, "Ga": 0.0, "Ta": 0.0}, "lowest_empty_state_shares": {"Si": 0.01, "O": 0.39, "Hf": 0.04, "Ga": 0.04, "Ta": 0.52}, "threshold_shift_V": 0.402, "largest_force_left_eV_per_angstrom": 0.101, "dopants": {"Ga": {"effective_coordination_number": 4.15, "oxygen_bond_angstrom": 1.891, "share_of_its_oxygens_on_Si": 0.29, "share_of_its_oxygens_on_Hf": 0.43}, "Ta": {"effective_coordination_number": 4.33, "oxygen_bond_angstrom": 1.896, "share_of_its_oxygens_on_Si": 0.38, "share_of_its_oxygens_on_Hf": 0.38}}, "Si_O_Si_bridges": 43, "oxygens_on_one_Si": 10, "O_O_bonds": 0}, "structure_from_the_learned_potentials": {"cell_angstrom": [10.5, 10.5, 29.0], "elements": "Si Si O O O O O Si O O Si O O O Si O O O Si O O Si Si O O O O Si O O O O Si O Si O Si O Si O O O O O Si O Si Si Si O O Si Si O O O O O O Si O O O O O Si O Si Si O Si O O O O Hf O Hf Hf Hf O O O O O O Hf Hf Hf O O O Hf Hf Hf O O O O O Hf O O O O Hf Hf O O Hf O Hf O O O Hf Hf O O O Hf Hf O O Hf O Hf Hf O Hf O Hf O O O O O O O O O O O O O Ga O O O Ta O O Ta O O Ta O O O O Ga Ta O O Ga Ga O O", "tags": "000111010100000011001001000110110001111011011111100000000101101100010110222122122112112112122112112122221111222212121212121111222122111111112222111111111111111111111111", "positions_angstrom": [[7.484, 8.54, 6.166], [7.099, 0.85, 6.155], [1.597, 6.34, 5.824], [7.011, 7.753, 18.173], [5.403, 3.992, 12.067], [8.424, 7.468, 12.987], [4.735, 9.194, 8.833], [5.353, 10.408, 13.723], [6.748, 2.186, 5.288], [10.248, 1.457, 15.382], [2.865, 2.581, 6.291], [6.34, 3.605, 7.399], [8.898, 7.745, 6.213], [1.711, 3.65, 5.854], [1.023, 4.974, 6.466], [5.766, 0.5, 7.055], [3.299, 5.435, 12.455], [8.066, 4.214, 11.66], [5.43, 6.338, 5.93], [4.28, 2.982, 5.651], [6.686, 2.239, 10.781], [6.027, 9.98, 8.305], [9.657, 0.68, 7.985], [10.102, 2.459, 11.346], [5.428, 6.012, 7.545], [2.886, 7.628, 7.781], [1.308, 4.886, 8.068], [3.781, 3.927, 12.088], [1.462, 6.581, 10.3], [9.919, 5.189, 6.274], [6.625, 0.047, 9.684], [10.264, 4.827, 12.822], [6.574, 5.019, 8.182], [10.076, 2.051, 8.779], [5.82, 3.424, 5.858], [1.732, 1.475, 10.091], [5.727, 0.954, 10.686], [3.357, 3.018, 13.371], [1.591, 7.968, 11.126], [6.456, 7.503, 5.5], [4.353, 1.313, 9.889], [10.102, 4.844, 10.113], [7.07, 8.876, 7.714], [4.828, 8.864, 13.988], [6.644, 3.82, 11.054], [6.383, 4.738, 9.739], [9.69, 4.087, 11.52], [3.949, 2.501, 14.825], [9.789, 8.282, 13.215], [3.097, 2.569, 7.891], [2.08, 8.963, 5.695], [1.762, 10.338, 6.525], [2.645, 7.499, 6.176], [8.332, 1.097, 7.175], [2.472, 10.2, 7.969], [7.482, 9.965, 5.355], [10.321, 6.966, 8.224], [2.343, 8.946, 10.088], [4.007, 6.961, 5.487], [0.55, 5.809, 9.209], [3.905, 0.758, 18.152], [2.395, 1.121, 5.77], [9.942, 10.454, 9.548], [3.226, 3.508, 10.602], [0.201, 0.15, 6.855], [9.241, 6.435, 7.103], [7.943, 5.784, 7.795], [0.106, 1.449, 10.142], [3.154, 8.936, 8.703], [0.197, 8.379, 11.854], [3.061, 2.24, 9.539], [5.884, 4.93, 5.202], [5.696, 4.175, 21.781], [5.698, 7.675, 21.775], [8.224, 0.681, 21.976], [0.413, 7.742, 19.646], [8.221, 7.68, 21.972], [4.44, 0.675, 23.359], [5.299, 0.471, 19.627], [9.689, 4.177, 23.37], [2.97, 7.672, 21.966], [4.045, 9.27, 16.566], [9.901, 3.313, 17.653], [0.449, 0.688, 21.777], [2.729, 2.515, 15.982], [1.402, 1.192, 17.947], [4.441, 4.173, 23.364], [8.14, 2.297, 18.324], [2.527, 9.643, 17.866], [5.729, 2.427, 23.738], [9.543, 2.462, 19.956], [0.445, 4.175, 21.788], [9.69, 7.678, 23.359], [8.243, 6.12, 17.991], [0.247, 4.076, 19.61], [3.29, 2.421, 23.793], [1.576, 9.562, 19.885], [7.213, 4.258, 17.634], [0.481, 9.43, 23.722], [4.245, 4.146, 18.175], [1.858, 9.426, 22.254], [0.447, 7.674, 21.777], [2.974, 0.678, 21.968], [3.291, 9.423, 23.78], [4.437, 2.381, 20.012], [0.204, 0.743, 19.664], [5.614, 4.179, 19.68], [9.374, 6.268, 16.308], [8.54, 5.933, 23.792], [9.693, 0.679, 23.362], [5.7, 0.685, 21.779], [1.854, 2.425, 22.267], [1.542, 5.86, 20.149], [5.729, 9.426, 23.726], [6.586, 7.281, 15.493], [7.106, 5.928, 22.264], [3.046, 2.492, 18.544], [8.221, 4.178, 21.984], [9.576, 9.454, 20.053], [3.291, 5.928, 23.79], [5.543, 7.589, 19.649], [7.108, 9.43, 22.262], [1.661, 2.445, 20.14], [9.574, 7.912, 18.123], [8.18, 9.479, 18.584], [4.594, 6.851, 17.722], [4.438, 7.672, 23.354], [1.853, 5.922, 22.266], [8.542, 9.428, 23.79], [2.97, 5.791, 18.609], [0.48, 5.93, 23.738], [7.105, 2.429, 22.269], [4.304, 9.158, 19.441], [0.035, 7.418, 14.427], [6.789, 9.36, 20.166], [4.296, 5.933, 20.083], [6.884, 5.841, 19.981], [6.97, 2.671, 19.987], [9.603, 5.735, 19.391], [8.592, 9.46, 16.32], [8.542, 2.428, 23.798], [5.729, 5.926, 23.731], [0.481, 2.425, 23.741], [2.97, 4.174, 21.981], [1.99, 7.555, 18.314], [7.194, 6.513, 13.903], [4.414, 0.96, 14.529], [5.198, 3.412, 15.314], [3.685, 6.659, 15.031], [8.586, 0.352, 15.129], [7.86, 4.88, 14.594], [5.386, 0.264, 12.118], [4.012, 7.015, 13.189], [7.807, 2.027, 16.082], [6.895, 0.126, 14.273], [0.72, 2.713, 16.34], [1.043, 9.245, 16.626], [0.535, 4.201, 15.332], [9.317, 0.647, 18.176], [6.81, 0.618, 18.313], [10.224, 8.047, 16.246], [4.863, 7.713, 16.067], [1.708, 4.164, 18.12], [5.755, 6.605, 12.766], [9.843, 5.402, 14.554], [6.946, 3.666, 15.729], [2.686, 8.003, 12.329], [9.499, 9.809, 13.786]]}, "structure_after_r2SCAN": {"cell_angstrom": [10.5, 10.5, 29.0], "elements": "Si Si O O O O O Si O O Si O O O Si O O O Si O O Si Si O O O O Si O O O O Si O Si O Si O Si O O O O O Si O Si Si Si O O Si Si O O O O O O Si O O O O O Si O Si Si O Si O O O O Hf O Hf Hf Hf O O O O O O Hf Hf Hf O O O Hf Hf Hf O O O O O Hf O O O O Hf Hf O O Hf O Hf O O O Hf Hf O O O Hf Hf O O Hf O Hf Hf O Hf O Hf O O O O O O O O O O O O O Ga O O O Ta O O Ta O O Ta O O O O Ga Ta O O Ga Ga O O", "tags": "000111010100000011001001000110110001111011011111100000000101101100010110222122122112112112122112112122221111222212121212121111222122111111112222111111111111111111111111", "positions_angstrom": [[7.484, 8.54, 6.166], [7.099, 0.85, 6.155], [1.597, 6.34, 5.824], [7.442, 7.591, 17.823], [5.476, 3.836, 12.007], [8.515, 7.421, 12.609], [4.735, 9.194, 8.833], [5.586, 10.273, 13.586], [6.748, 2.186, 5.288], [10.574, 1.296, 15.117], [2.865, 2.581, 6.291], [6.34, 3.605, 7.399], [8.898, 7.745, 6.213], [1.711, 3.65, 5.854], [1.023, 4.974, 6.466], [5.766, 0.5, 7.055], [3.384, 5.298, 12.421], [8.126, 4.204, 11.644], [5.43, 6.338, 5.93], [4.28, 2.982, 5.651], [6.826, 2.245, 10.623], [6.027, 9.98, 8.305], [9.657, 0.68, 7.985], [10.14, 2.418, 11.307], [5.428, 6.012, 7.545], [2.886, 7.628, 7.781], [1.308, 4.886, 8.068], [3.857, 3.808, 12.012], [1.559, 6.494, 10.239], [9.919, 5.189, 6.274], [6.709, 0.029, 9.633], [10.421, 4.807, 12.647], [6.574, 5.019, 8.182], [10.076, 2.051, 8.779], [5.82, 3.424, 5.858], [1.776, 1.422, 10.063], [5.843, 0.974, 10.608], [3.483, 2.812, 13.238], [1.705, 7.872, 11.065], [6.456, 7.503, 5.5], [4.428, 1.306, 9.867], [10.083, 4.821, 10.024], [7.07, 8.876, 7.714], [5.087, 8.71, 13.747], [6.721, 3.799, 10.995], [6.408, 4.771, 9.744], [9.745, 4.043, 11.419], [4.226, 2.334, 14.62], [9.855, 8.22, 12.941], [3.097, 2.569, 7.891], [2.08, 8.963, 5.695], [1.762, 10.338, 6.525], [2.645, 7.499, 6.176], [8.332, 1.097, 7.175], [2.472, 10.2, 7.969], [7.482, 9.965, 5.355], [10.321, 6.966, 8.224], [2.416, 8.928, 10.103], [4.007, 6.961, 5.487], [0.557, 5.803, 9.179], [4.296, 0.578, 17.851], [2.395, 1.121, 5.77], [9.968, 10.436, 9.525], [3.258, 3.47, 10.538], [0.201, 0.15, 6.855], [9.241, 6.435, 7.103], [7.943, 5.784, 7.795], [0.149, 1.405, 10.106], [3.154, 8.936, 8.703], [0.294, 8.35, 11.638], [3.101, 2.192, 9.506], [5.884, 4.93, 5.202], [6.189, 4.005, 21.417], [6.191, 7.506, 21.41], [8.717, 0.512, 21.611], [0.862, 7.559, 19.297], [8.714, 7.51, 21.608], [4.933, 0.505, 22.994], [5.727, 0.308, 19.286], [10.182, 4.008, 23.006], [3.463, 7.502, 21.601], [4.524, 9.124, 16.328], [10.259, 3.208, 17.353], [0.942, 0.518, 21.413], [3.081, 2.392, 15.825], [1.782, 1.022, 17.622], [4.934, 4.003, 23.0], [8.547, 2.13, 18.019], [2.933, 9.475, 17.536], [6.222, 2.257, 23.374], [9.997, 2.295, 19.631], [0.938, 4.006, 21.423], [10.183, 7.509, 22.995], [8.652, 5.942, 17.756], [0.691, 3.916, 19.288], [3.783, 2.251, 23.429], [2.03, 9.396, 19.531], [7.533, 4.108, 17.387], [0.974, 9.26, 23.357], [4.661, 3.984, 17.816], [2.351, 9.256, 21.89], [0.94, 7.504, 21.412], [3.467, 0.509, 21.604], [3.784, 9.253, 23.415], [4.899, 2.236, 19.623], [0.634, 0.576, 19.325], [6.056, 4.012, 19.302], [9.796, 6.037, 16.088], [9.033, 5.764, 23.428], [10.186, 0.509, 22.998], [6.193, 0.516, 21.415], [2.347, 2.256, 21.903], [2.017, 5.685, 19.8], [6.222, 9.257, 23.362], [6.985, 7.179, 15.139], [7.599, 5.758, 21.9], [3.462, 2.329, 18.173], [8.714, 4.009, 21.62], [10.031, 9.283, 19.709], [3.784, 5.758, 23.426], [5.977, 7.426, 19.306], [7.601, 9.26, 21.898], [2.118, 2.293, 19.786], [9.995, 7.744, 17.8], [8.612, 9.319, 18.256], [5.057, 6.669, 17.434], [4.931, 7.503, 22.99], [2.346, 5.753, 21.902], [9.035, 9.259, 23.426], [3.415, 5.616, 18.263], [0.973, 5.76, 23.374], [7.598, 2.26, 21.905], [4.748, 8.988, 19.142], [0.104, 7.369, 14.143], [7.24, 9.195, 19.815], [4.758, 5.738, 19.741], [7.36, 5.689, 19.632], [7.421, 2.492, 19.674], [10.069, 5.609, 19.12], [8.986, 9.304, 16.029], [9.035, 2.258, 23.434], [6.222, 5.757, 23.366], [0.974, 2.255, 23.377], [3.463, 4.005, 21.617], [2.439, 7.389, 17.982], [7.423, 6.331, 13.527], [4.616, 0.773, 14.41], [5.502, 3.24, 15.014], [4.024, 6.51, 14.87], [8.863, 0.243, 14.892], [8.106, 4.772, 14.379], [5.593, 0.256, 12.031], [4.203, 6.885, 13.02], [8.146, 1.95, 15.815], [7.098, -0.03, 14.189], [1.058, 2.569, 16.056], [1.46, 9.057, 16.292], [0.87, 4.019, 15.005], [9.72, 0.497, 17.853], [7.214, 0.451, 17.963], [10.568, 7.926, 15.945], [5.297, 7.568, 15.79], [2.1, 4.012, 17.772], [5.902, 6.414, 12.489], [10.082, 5.242, 14.387], [7.224, 3.546, 15.485], [2.774, 7.839, 12.279], [9.626, 9.775, 13.452]]}, "run_times": ["melt and quench of 2 cells with the learned potential PET-MAD, 64 runs (168 atoms): 1,980 to 5,431 s each on 4 vCPUs (AMD EPYC, Intel Xeon).", "r²SCAN relaxation, 128 runs (168 atoms): 87 to 1,129 s each on 16 vCPUs (AMD EPYC, Intel Xeon).", "HSE06 single point, 4 runs (168 atoms): 411 to 964 s each on 16 vCPUs (AMD EPYC, Intel Xeon)."]}